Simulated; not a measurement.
{"formula": "La3BeVS7", "space_group": "P6_3", "property": "surface energy and band edges", "of": {"face": "(1 0 -1 1)", "terminations": ["S, with Be at 0.09 Å, half a plane of S at 0.35 Å, S at 0.45 Å and La at 0.78 Å beneath it as cut", "S, with half a plane of S at 0.29 Å and V at 0.83 Å beneath it as cut"]}, "method": {"name": "r²SCAN on a slab", "program": "dft"}, "notes": ["The cut isn't flat, but goes round some atoms.", "The cut breaks 12.0 La–S (2.97 to 3.67 Å), 2.8 V–S (2.46 Å) and 1.8 Be–S (2.10 Å) bonds per nm², besides 0.9 V–V (3.00 Å) contacts, for the two new faces together.", "The slab's two sides differ, so its energy and stress are their means, and any pair of numbers is in the order of the terminations.", "The slab is bare and stoichiometric. A learned potential (PET-OMat) chose its cut.", "The remaining notes are on the crystal's structure and ground state.", "r²SCAN can choose the wrong magnetic order, or give one to a crystal that really has none."], "caution": "Some of these results are doubtful; see the notes after them.", "values": {"mean_surface_energy_J_per_m2": null, "ionisation_energy_eV": null, "electron_affinity_eV": null}, "structure": {"cell": {"a": 10.167, "c": 6.007}, "sites": [["La", "6c", 0.1419, 0.3908, 0], ["Be", "2b", "1/3", "2/3", 0.4137], ["V", "2a", 0, 0, 0.3001], ["S", "2b", "1/3", "2/3", 0.7634], ["S", "6c", 0.0799, 0.218, 0.5529], ["S", "6c", 0.1119, 0.5916, 0.2856]], "relaxed_in": "r²SCAN", "starting_structure": "a calculated one from the Materials Project", "slab": {"atoms": 120, "thickness_A": 24.8, "surface_cell": {"a": 10.15, "b": 11.81, "gamma": 115.4}}}, "ground_state": {"method": "r²SCAN", "program": "dft", "energy_above_hull_meV_per_atom": 27, "magnetic_order": "ferromagnetic", "kind_of_order_is_decided_in_this_method": false}, "notes_on_the_results": {"notes": ["As cut, the slab seems to have an electric field inside, from a polar cut or from charge that passes between its sides, and it wasn't relaxed. Another termination of this face needn't have one. Such a field tilts a slab's levels, and makes its energy depend on its thickness. So its figures are unreliable, and none is given as a value.", "The remaining notes are on the crystal's structure and ground state.", "The magnetic order is undecided, since the lowest states are too close to rank with confidence.", "A distortion to a lower symmetry shifts atoms by up to 0.02 Å, which is averaged out in the structure that is given.", "Calculated moments can open a gap as narrow as this crystal's in one that is really a metal, as r²SCAN's do in TaSe₂, though a real gap may also be wider."], "on_the_method": {"known_error": "None applies, since it gives no value."}}, "run_times": {"this_property": ["The learned potential PET-OMat, first guess at the structure, which DFT may not use (24 atoms): 10 s on 4 vCPUs (AMD EPYC).", "The learned potential PET-OMat, screening and relaxations of candidate slabs, 5 runs: from 74 s (at most 96 atoms, 1 face) to 5.7 min (at most 96 atoms, 12 faces) on 16 vCPUs, summing to 15 min.", "r²SCAN single point, 19 runs (spin-polarised): from 30 s (24 atoms, 54 k-points) to 18 min (72 atoms, 36 k-points, cell with vacuum) on 16 vCPUs (AMD EPYC), summing to 84 min.", "r²SCAN single point, 3 runs (spin-polarised, cell with vacuum): from 14 min to 26 min (both of those: 96 atoms, 36 k-points) on 32 vCPUs, summing to 59 min.", "r²SCAN relaxation in a fixed cell, 6 runs (spin-polarised, cell with vacuum): from 4.8 min (48 atoms, 12 k-points, 11 steps) to 16 min (72 atoms, 8 k-points, 12 steps) on 16 vCPUs, summing to 54 min.", "r²SCAN relaxation in a fixed cell (96 atoms, 18 k-points, spin-polarised, cell with vacuum, 7 steps): 16 min on 32 vCPUs (Intel Xeon).", "r²SCAN single point with band energies, 3 runs (spin-polarised): from 37 s (24 atoms, 45 k-points, bands at 1 k-point) to 6.8 min (96 atoms, 10 k-points, bands at 14 k-points, cell with vacuum) on 16 vCPUs (AMD EPYC), summing to 12 min.", "r²SCAN single point with band energies (24 atoms, 12 k-points, bands at 1 k-point, spin-polarised): 30 s on 4 vCPUs (Intel Xeon).", "HSE06 single point with band energies (24 atoms, 12 k-points, bands at 7 k-points, spin-polarised): 3.3 min on 16 vCPUs (AMD EPYC).", "HSE06 single point, 2 runs (spin-polarised, cell with vacuum): 16 min (48 atoms, 6 k-points) and 42 min (72 atoms, 3 k-points) on 16 vCPUs (Intel Xeon).", "HSE06 single point (72 atoms, 8 k-points, spin-polarised, cell with vacuum): 27 min on 32 vCPUs (Intel Xeon).", "Together these used 115 vCPU-hours.", "These runs were for 5 cuts of its faces together."]}}